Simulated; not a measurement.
{"formula": "Bi2OS2", "space_group": "P4/nmm", "property": "point defect", "of": {"defect": "N on S's site", "site": ["S", "2c", 0.25, 0.25, 0.3924]}, "method": {"name": "HSE06 supercell at one k-point, with the atoms held where r²SCAN+rVV10 left them after a search in PBEsol, and corrected for its size", "program": "VASP 6.6.1, with our DFT code for the band gap and the permittivities, our DFT code for the step to the valence-band top, and pydefect 0.10.1 for the correction", "known_error": "Only two deep acceptors' levels were checked, which were 0.06 and 0.13 eV deeper than measured. Any check of this hybrid's levels against measurement, here or in the notes, used r²SCAN's step from the supercell's highest filled level to the valence-band top. None was repeated with the hybrid's own step, which is used here. That step is calculated in our DFT code, and is taken to be the same in VASP."}, "notes": ["Only the nearest neighbours are listed, so longer bonds may be left out.", "The remaining notes are on the crystal's structure and ground state.", "The ground state's two gaps alone don't show whether spin–orbit coupling has inverted the bands.", "Without spin–orbit coupling, the gap in r²SCAN+rVV10 of a compound of Pb, Bi or Po can be far wider than the real one, as it is in PbTe and Bi₂Te₃.", "With spin–orbit coupling a gap in r²SCAN+rVV10 is usually too narrow, unless the bands are inverted, so it needn't be nearer the real one than the gap without."], "caution": "Some of these results are doubtful; see the notes after them.", "structure": {"origin_choice": 2, "cell": {"a": 3.948, "c": 13.913}, "sites": [["Bi", "2c", 0.25, 0.25, 0.0898], ["Bi", "2c", 0.25, 0.25, 0.6331], ["O", "2a", 0.75, 0.25, 0], ["S", "2c", 0.25, 0.25, 0.3924], ["S", "2c", 0.25, 0.25, 0.8129]], "relaxed_in": "r²SCAN+rVV10", "starting_structure": "a calculated one from the Materials Project"}, "values": {"host_band_gap_eV": 1.28, "stable_charges": [0, -1], "further_charges_may_be_stable": true, "transition_levels": [{"charges": "0/-1", "above_valence_band_eV": null, "below_conduction_band_eV": null}]}, "ground_state": {"method": "r²SCAN+rVV10", "program": "our DFT code", "energy_above_hull_meV_per_atom": 0, "magnetic_order": "none"}, "notes_on_the_results": {"notes": ["Charges from +1 to −1 were calculated, in a supercell of 80 atoms whose images lie 11.2 Å apart. There, at one mean-value k-point, away from Γ, VASP relaxed nine defect structures with PBEsol, and then, with r²SCAN+rVV10, the best at each charge that the defect held. A relaxation stops, often at its first step in the second functional, once it is predicted to gain under 4 meV more in the first or 8 meV in the second, and that gain is counted. One that runs out of steps may have up to 50 meV left. The size correction (after Kumagai and Oba) uses a static permittivity of 27 to over 200 by axis. Of two sites it is on the one that is lowest at a charge of −1, by 0.11 eV in PBEsol. Its other charges were started only there, and on another site its levels may differ.", "VASP then ran HSE06 on two of the defect's structures and on the perfect cell, with the atoms held. Those are the states that were stable in r²SCAN or might become so, and the hybrid hasn't tested any other charge. The valence-band top is the perfect cell's highest level, moved by HSE06's own step from its k-point to the true top, and the gap of 1.3 eV is HSE06's by our DFT code. These values leave out spin–orbit coupling, which narrows the ground state's gap by 0.59 eV. The step from the perfect cell's highest filled level to the valence-band top is 0.41 eV, by two HSE06 runs in our DFT code on r²SCAN+rVV10's structures: the perfect supercell at its one k-point, and the crystal's own cell on a k-mesh. Having only one k-point shifts that level, usually downwards through the exact exchange, and counting the step from it cancels that error.", "As the Fermi level rises through the gap, the defect's charge goes from 0 to −1. (0/−1) isn't settled: at a charge of 0, not every starting structure settled in the search for a distortion that traps its hole. It isn't known whether the defect can turn positive.", "Counting from the valence-band top, the study from r²SCAN+rVV10's energies, in the same gap, has (0/−1) not settled. That study's figures are by VASP.", "At a charge of −1, it has 5 Bi at 2.43 to 3.42 Å, where S had 5 Bi at 2.81 to 3.35 Å.", "These further numbers aren't settled. By HSE06's own states, at 0 and −1, (0/−1) lies 0.00 eV inside the valence band. The energy of so spread a hole depends on the cell. At its one k-point, the perfect crystal's highest filled level lies 0.41 eV below the valence-band top, and the hole gains up to 0.08 eV by exchange with itself."]}, "run_times": {"this_property": ["Our DFT code, r²SCAN single point, 2 runs (10 atoms): 5 s (50 k-points) and 6 s (196 k-points) on 4 vCPUs.", "Our DFT code, r²SCAN single point with band energies, 7 runs (10 atoms): from 5 s (50 k-points, bands at 7 k-points) to 9 s (50 k-points, bands at 10 k-points) on 4 vCPUs, summing to 52 s.", "Our DFT code, HSE06 single point with band energies (10 atoms, 98 k-points, bands at 2 k-points): 31 s on 16 vCPUs (AMD EPYC).", "Our DFT code, r²SCAN DFPT Γ-point phonons, permittivity and Born charges with their ground state (10 atoms, 128 k-points, 672-point k-mesh for the field's response in a reduced basis): 4.5 min on 16 vCPUs (AMD EPYC).", "Our DFT code, r²SCAN DFPT Γ-point phonons with their ground state (10 atoms, 400 k-points): 4.0 min on 16 vCPUs (AMD EPYC).", "pydefect, finite-size charge corrections, 13 runs: 2 to 6 s each on 4 vCPUs, summing to 46 s.", "Our DFT code, HSE06 single point of the perfect supercell for the step to the valence-band top (80 atoms, 1 k-point): 79 s on 16 vCPUs (Intel Xeon).", "Our DFT code, HSE06 single point with band edges for the step to the valence-band top (10 atoms, 98 k-points): 49 s on 16 vCPUs (Intel Xeon).", "Its runs, timed or not, include those on the perfect crystal, and the semilocal search for the defect's structures."]}}